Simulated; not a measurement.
{"formula": "KRaLaWO6", "space_group": "F-43m", "property": "relaxed structure and formation energy", "method": {"name": "r²SCAN", "program": "dft", "known_error": "On oxides and halides in our tests, it missed measured formation enthalpies by 0.07 eV per atom and volumes by 1% on average."}, "notes": ["A learned potential took the relaxation's first steps, and DFT finished it. No distortion of lower symmetry was looked for, except any that an order of spins or orbitals brings, so the crystal may be unstable against one.", "The values with spin–orbit coupling rest on a further run, with no atom moved. All the others leave it out.", "The hull is built from a list of measured and predicted phases of these elements, in the same method. Most of those were relaxed by a learned potential and then loosely by DFT, which in a few left the potential's cell as it was.", "In our tests the cohesive energies of 22 transition metals missed by 0.4 eV per atom on average, and a compound carries its elements' errors in proportion.", "Nearly all the compounds of Ra from which the hull is built are copies of like elements' compounds, so a missing competing phase is likelier than usual.", "Radium has no stable isotope, so this crystal is radioactive.", "The gap in r²SCAN is typically 20 to 30% too narrow, by our tests."], "values": {"formation_energy_eV_per_atom": -2.881, "energy_above_hull_meV_per_atom": 14, "cohesive_energy_eV_per_atom": 6.01, "band_gap_eV": 2.98, "gap_is_direct": false, "least_direct_gap_eV": 3.01, "density_g_per_cm3": 7.07, "volume_Å3_per_atom": 16.06, "magnetic_order": "none", "formation_energy_with_spin_orbit_eV_per_atom": -2.875, "band_gap_with_spin_orbit_eV": 2.97, "least_direct_gap_with_spin_orbit_eV": 3.0, "dimensions_of_bonding": 3, "is_polar": false, "nearest_neighbours_Å": {"W–O": 1.93, "La–O": 2.39, "K–O": 3.06, "Ra–O": 3.06}, "neighbours": {"K": "12 O at 3.06 Å [KO₁₂ cuboctahedron]", "Ra": "12 O at 3.06 Å [RaO₁₂ cuboctahedron]", "La": "6 O at 2.39 Å [LaO₆ octahedron]", "W": "6 O at 1.93 Å [WO₆ octahedron]", "O": "1 W at 1.93 Å, 1 La at 2.39 Å, 2 Ra at 3.06 Å and 2 K at 3.06 Å"}, "shortest_distances_of_other_pairs_Å": {"K–La": 3.74, "K–W": 3.74, "Ra–La": 3.74, "Ra–W": 3.74}, "lowest_mixture_of_other_formulas": [{"formula": "Ra2WO5", "space_group": "Pnma", "share_of_atoms": 0.4, "formation_energy_eV_per_atom": -2.86, "structure_is_by_analogy": true}, {"formula": "K2WO4", "space_group": "C2/m", "share_of_atoms": 0.35, "formation_energy_eV_per_atom": -2.372, "structure_is_from": "the Materials Project"}, {"formula": "La2O3", "space_group": "P-3m1", "share_of_atoms": 0.25, "formation_energy_eV_per_atom": -3.683, "structure_is_from": "the Materials Project"}], "energy_above_that_mixture_meV_per_atom": 14}, "structure": {"cell": {"a": 8.628}, "sites": [["K", "4a", 0, 0, 0], ["Ra", "4b", 0.5, 0.5, 0.5], ["La", "4c", 0.25, 0.25, 0.25], ["W", "4d", 0.75, 0.75, 0.75], ["O", "24g", 0.5265, 0.25, 0.25]], "relaxed_in": "r²SCAN", "before_relaxation": {"source": "a guess, made by putting other elements into another crystal's structure, with its cell estimated from like compounds, by learned potentials and a fit to DFT's volumes", "space_group": "F-43m", "cell": {"a": 8.644}, "sites": [["K", "4a", 0, 0, 0], ["Ra", "4b", 0.5, 0.5, 0.5], ["La", "4c", 0.25, 0.25, 0.25], ["W", "4d", 0.75, 0.75, 0.75], ["O", "24g", 0.5265, 0.25, 0.25]]}}, "notes_on_the_results": {"notes": ["Through its 12 O, Ra shares faces with 4 La and 4 W, and corners with 12 Ra. Through its 6 O, La shares faces with 4 Ra, and corners with 6 W. Through its 6 O, W shares faces with 4 Ra, and corners with 6 La. That count leaves out K.", "The formation energy is relative to bcc K, bcc Ra, double hcp La, bcc W and O₂ molecules.", "Another structure of this formula, one built by analogy with a form of KBaLaWO₆, in space group P4_2/nnm, is level with the crystal, and has nearly the same volume.", "The relaxed crystal is itself among the listed phases, one built by analogy with a form of KBaLaWO₆.", "No moments survive from a start with parallel spins.", "The band gap is indirect, from Γ to X. The least direct gap lies at X."]}, "run_times": {"relaxation_and_ground_state": ["The learned potential PET-MAD, first guess at the structure, which DFT may not use (10 atoms): 15 s on 4 vCPUs (AMD EPYC).", "r²SCAN single point, 3 runs (10 atoms): from 9 s (4×4×4 k-mesh) to 23 s (4×4×4 k-mesh, spin-polarised) on 4 vCPUs (Intel Xeon), summing to 49 s.", "r²SCAN relaxation (10 atoms, 4×4×4 k-mesh, 4 steps): 30 s on 4 vCPUs (Intel Xeon).", "r²SCAN single point with band energies, 3 runs (10 atoms, 4×4×4 k-mesh): from 9 s (bands at 12 k-points) to 21 s (bands at 32 k-points) on 4 vCPUs (Intel Xeon), summing to 39 s.", "r²SCAN+SOC single point with band energies (10 atoms, 4×4×4 k-mesh, bands at 7 k-points): 53 s on 4 vCPUs (Intel Xeon).", "Together these used 12 vCPU-minutes."]}}